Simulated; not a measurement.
{"formula": "CaRu3O12", "space_group": "R3c", "property": "surface energy and work function", "of": {"face": "(1 1 -2 0)", "termination": "O (out of Ca2O2), with O at 0.65 Å, O at 0.93 Å, Ru at 1.06 Å, half a plane of O at 1.50 Å, O (out of RuO) at 1.72 Å, O at 1.82 Å, RuO at 2.72 Å, Ru (out of RuO) at 3.13 Å, half a plane of O at 3.30 Å, O at 3.48 Å, O at 3.62 Å, 2 O at 4.02 Å, Ca2O (out of Ca2O2) at 4.78 Å and O at 5.40 Å beneath it as cut"}, "method": {"name": "r²SCAN on a slab", "program": "dft"}, "notes": ["The cut isn't flat, but goes round some atoms.", "The cut breaks 3.2 Ca–O (2.33 Å) bonds per nm², for the two new faces together.", "The slab is bare and stoichiometric. A learned potential (PET-OMat) chose its cut and starting positions, from which r²SCAN relaxed it, with its middle held.", "The remaining notes are on the crystal's structure and ground state.", "Without a U, r²SCAN can turn an insulating oxide or halide with moments into a metal.", "r²SCAN can give a metal moments that are too large, or that the real one lacks, and can choose the wrong order."], "caution": "Some of these results are doubtful; see the notes after them.", "values": {"surface_energy_J_per_m2": null, "work_function_eV": null}, "structure": {"cell": {"a": 9.501, "c": 22.873}, "sites": [["Ca", "6a", 0, 0, 0], ["Ru", "18b", 0.0457, 0.3056, 0.3717], ["O", "18b", 0.0398, 0.2067, 0.4357], ["O", "18b", 0.1322, 0.4279, 0.7101], ["O", "18b", 0.161, 0.4873, 0.9824], ["O", "18b", 0.2073, 0.1084, 0.6907]], "relaxed_in": "r²SCAN", "starting_structure": "a calculated one from the Alexandria database", "slab": {"atoms": 96, "thickness_A": 14.3, "surface_cell": {"a": 9.39, "b": 13.36, "gamma": 90.9}}}, "ground_state": {"method": "r²SCAN", "program": "dft", "energy_above_hull_meV_per_atom": 134, "magnetic_order": "ferromagnetic"}, "notes_on_the_results": {"notes": ["More than 3.5 Å below the face, neighbouring atoms move 1.0 Å against each other as the slab relaxes, so it may no longer be a piece of this crystal. So its figures are unreliable, and none is given as a value.", "The remaining notes are on the crystal's structure and ground state.", "The ground state's Fermi level lies about 0.3 eV above a gap of about 2.4 eV, with 4 electrons between them for every 32 atoms."], "on_the_method": {"known_error": "None applies, since it gives no value."}}, "run_times": {"this_property": ["The learned potential PET-OMat, first guess at the structure, which DFT may not use (32 atoms): 15 s on 4 vCPUs (AMD EPYC).", "The learned potential PET-OMat, screening and relaxations of candidate slabs, 4 runs: from 2.8 min (at most 96 atoms, 1 face) to 8.6 min (at most 96 atoms, 8 faces) on 16 vCPUs (AMD EPYC), summing to 24 min.", "r²SCAN relaxation in a fixed cell, 4 runs (spin-polarised, cell with vacuum): from 10 min (64 atoms, 16 k-points, 13 steps) to 28 min (64 atoms, 16 k-points, 28 steps) on 16 vCPUs (AMD EPYC), summing to 80 min.", "r²SCAN single point, 7 runs (spin-polarised): from 5.2 min (64 atoms, 36 k-points, cell with vacuum) to 10 min (96 atoms, 30 k-points, cell with vacuum) on 16 vCPUs (AMD EPYC), summing to 48 min.", "Together these used 41 vCPU-hours.", "These runs were for 4 cuts of its faces together."]}}